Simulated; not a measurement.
{"formula": "CH3O3PSn", "space_group": "P2_1/c", "property": "large polarons", "method": {"name": "r²SCAN+rVV10, by Fröhlich's model and Feynman's solution of it, from the band masses, the Born charges and the vibrations at Γ, with the response to a field in r²SCAN", "program": "dft", "known_error": "In our tests on six simple semiconductors and halides, the electrons' coupling lay within 20% of the value that follows from measurements in five (listed by Devreese, arXiv:cond-mat/0004497) and was half of it in CuCl (whose measured phonon we took from memory), and holes, edges of d or f bands and compounds of Pb, Bi or Po weren't tested."}, "notes": ["Spin–orbit coupling is left out. Where an edge is made of the levels of Sn, other than s levels, it can change that carrier's mass severalfold, and the other values change with the mass.", "Masses are in electron masses, at the polar phonons' energy from each band edge, and α is the Fröhlich coupling. The model leaves out short-range forces, which can trap a carrier whatever its α.", "Here k is in the reciprocal vectors of the cell that is given.", "The remaining notes are on the crystal's structure and ground state.", "The gap in r²SCAN+rVV10 is typically 20 to 30% too narrow, by our tests."], "caution": "Some of these results are doubtful; see the notes after them.", "structure": {"cell": {"a": 4.56, "b": 15.077, "c": 6.539, "beta": 100.24}, "sites": [["Sn", "4e", 0.0681, 0.1617, 0.2743], ["H", "4e", 0.2978, 0.5372, 0.6154], ["H", "4e", 0.366, 0.0276, 0.7013], ["H", "4e", 0.3891, 0.1047, 0.9106], ["C", "4e", 0.4882, 0.5738, 0.6996], ["P", "4e", 0.3633, 0.6581, 0.8548], ["O", "4e", 0.151, 0.7176, 0.7063], ["O", "4e", 0.2125, 0.6123, 0.0179], ["O", "4e", 0.3613, 0.212, 0.5409]], "relaxed_in": "r²SCAN+rVV10", "starting_structure": "a measured one from the Crystallography Open Database"}, "values": {"electron_frohlich_coupling": 3.01, "electron_polaron_binding_meV": 136, "electron_polaron_mass_m_e": 1.8, "hole_frohlich_coupling": null, "hole_polaron_binding_meV": null, "hole_polaron_mass_m_e": null, "mean_longitudinal_polar_phonon_meV": 43}, "ground_state": {"method": "r²SCAN+rVV10", "program": "dft", "energy_above_hull_meV_per_atom": 0, "magnetic_order": "none"}, "notes_on_the_results": {"notes": ["ε∞ is 3.04 and ε₀ is 6.09, and 1/ε∞ − 1/ε₀, as a mean over directions, is 0.161. The longitudinal polar modes that screen most lie between 15 and 138 meV. One mean stands for them only roughly.", "Electrons, at the zone-boundary point k = (0.5, 0, 0): the conductivity mass is 0.91, and α uses ⟨√m⟩² = 0.93. Summed over the polar modes, α is 3.01, and with a mean phonon of 43 meV the length √(ħ/2mω) is 9.8 Å. The polaron is bound by 136 meV, and its mass is 1.8.", "Holes, at the zone-boundary point k = (0.5, 0, 0): the conductivity mass is 2.8, and α uses ⟨√m⟩² = 5.2, over 2 bands. Summed over the polar modes, α is 7.02, and with a mean phonon of 43 meV the length √(ħ/2mω) is 4.1 Å. The polaron is bound by 350 meV, and its mass is 550. With the band's anisotropy, the coupling is taken to add to the polaron's mass as α = 11.18 would in a round band. The bands' mixing, which is left out, would make the polaron heavier. By direction and band, the masses run from about 0.87 to 63 or more, so one mass stands for them only roughly. The polaron's binding and mass are unsure, since so strongly coupled a carrier may well trap itself and hop, which a large polaron's model doesn't describe. None of these numbers for the holes counts as a value, since in r²SCAN+rVV10 another valley at a point near k = (0.13, 0.01, 0.31), or a flat stretch of the band, lies within 0.05 eV of their edge, and the model leaves that out.", "The lowest vibration at Γ, at 22 cm⁻¹, is too near zero to tell whether the crystal would distort."]}, "run_times": {"this_property": ["r²SCAN+rVV10 finite-difference Γ-point phonons with their ground state (36 atoms, 20 k-points): 6.0 min on 16 vCPUs (Intel Xeon).", "r²SCAN DFPT permittivity and Born charges with their ground state (36 atoms, 20 k-points, further k-points of its own for the field's response): 17 s on 16 vCPUs (AMD EPYC).", "r²SCAN+rVV10 single point with band energies, 3 runs (36 atoms, 20 k-points): from 12 s (bands at 15 k-points) to 19 s (bands at 105 k-points) on 16 vCPUs, summing to 46 s.", "Together these used 1.9 vCPU-hours."]}}